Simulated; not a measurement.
{"formula": "Sn3AsTeS", "space_group": "P2_1/m", "property": "Mössbauer parameters", "of": {"nucleus": "119Sn"}, "method": {"name": "r²SCAN+rVV10", "program": "dft", "known_error": "In our tests its isomer shifts missed 27 measured ones by 0.12 mm/s on average, and its splittings were typically a quarter off, and too large for tin(II)."}, "notes": ["The parameters are for atoms at rest. Velocities are for the γ ray of 23.87 keV. The splitting has the sign of eQVzz, for the excited level's tabulated quadrupole moment Q of −132 mb (Stone, IAEA, INDC(NDS)-0833, 2021). A site's number counts its element's sites in the structure's order.", "The isomer shift is against CaSnO₃ or SnO₂, from the density at the nucleus by a straight line that is fitted to the measured shifts of 27 sites. How well it ranks similar crystals hasn't been tested.", "Spin–orbit coupling is left out, which can move the gradients at and beside Sn and Te. In our tests it moved some heavy elements' by next to nothing, and Bi's in Bi₂Se₃ by over half."], "structure": {"cell": {"a": 8.615, "b": 4.125, "c": 10.344, "beta": 87.07}, "sites": [["Sn", "2e", 0.1, 0.25, 0.1212], ["Sn", "2e", 0.3203, 0.25, 0.4371], ["Sn", "2e", 0.642, 0.25, 0.1374], ["As", "2e", 0.1318, 0.25, 0.858], ["Te", "2e", 0.6282, 0.25, 0.828], ["S", "2e", 0.6208, 0.25, 0.4017]], "relaxed_in": "r²SCAN+rVV10", "starting_structure": "a calculated one from the Alexandria database"}, "values": {"sites": {"Sn1": {"isomer_shift_mm_per_s": 2.9, "quadrupole_splitting_mm_per_s": 0.83, "Vzz_1e21_V_per_m2": -10.1, "asymmetry": 0.1, "Vzz_axis": "towards a neighbouring As"}, "Sn2": {"isomer_shift_mm_per_s": 3.31, "quadrupole_splitting_mm_per_s": 1.22, "Vzz_1e21_V_per_m2": -14.6, "asymmetry": 0.21, "Vzz_axis": "at 25° to its shortest bond (to S)"}, "Sn3": {"isomer_shift_mm_per_s": 3.0, "quadrupole_splitting_mm_per_s": -0.92, "Vzz_1e21_V_per_m2": 11.0, "asymmetry": 0.23, "Vzz_axis": "along c (towards a neighbouring S)"}}, "mean_isomer_shift_mm_per_s": 3.07}, "ground_state": {"method": "r²SCAN+rVV10", "program": "dft", "energy_above_hull_meV_per_atom": 112, "magnetic_order": "none"}, "notes_on_the_results": {"notes": ["By Löwdin's projections, Sn1's valence shell holds 1.70 s and 2.06 p electrons, of which the p orbital along the axis of Vzz holds 0.72 electrons, and the two across it 0.67 each on average; Sn2's valence shell holds 1.82 s and 1.77 p electrons, of which the p orbital along the axis of Vzz holds 0.69 electrons, and the two across it 0.54 each on average; Sn3's valence shell holds 1.71 s and 2.01 p electrons, of which the p orbital along the axis of Vzz holds 0.60 electrons, and the two across it 0.70 each on average. These counts move charge from anions to cations, so they compare only between sites with like neighbours, and to about 0.03 electron. In our tests an imbalance of under 0.2 electron followed the gradient poorly. In a few test crystals an s electron was worth about +3.6 mm/s of shift, and a p electron −0.4."]}, "run_times": {"this_property": ["r²SCAN+rVV10 single point with electric field gradients, 2 runs (12 atoms): 19 s (240 k-points) and 29 s (540 k-points) on 16 vCPUs (AMD EPYC).", "r²SCAN+rVV10 single point (12 atoms, 240 k-points): 27 s on 16 vCPUs (AMD EPYC).", "Together these used 20 vCPU-minutes."]}}